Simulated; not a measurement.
{"formula": "CsHgCl3", "space_group": "P3_2", "property": "band gap", "method": {"name": "HSE06, without phonons or spin–orbit coupling, but for the values that name the coupling", "program": "dft", "known_error": "In our tests on 150 semiconductors to which it gave 1 to 4 eV, HSE06 missed the measured gap by 0.3 eV on average, and was up to about 1 eV too narrow in ionic ones."}, "notes": ["HSE06's band edges were sought on its k-mesh, at points where the ground state's bands lie at or near their edges, and where its own levels pointed to a narrower gap. So a place that symmetry doesn't fix is usually taken from those bands, and is only rough.", "The change that spin–orbit coupling makes to the gap is from HSE06 made self-consistent with it.", "Coordinates of k are in the reciprocal axes of the conventional cell."], "values": {"band_gap_eV": 2.17, "gap_type": "indirect", "valence_top_at": "near k = (0, 0, 0.42)", "conduction_bottom_at": "Γ", "least_direct_gap_eV": 2.44, "least_direct_gap_at": "near k = (0, 0, 0.15)", "band_gap_with_spin_orbit_eV": 2.14, "least_direct_gap_with_spin_orbit_eV": 2.41}, "structure": {"cell": {"a": 13.122, "c": 9.302}, "sites": [["Cs", "3a", 0.1014, 0.2234, 0], ["Cs", "3a", 0.1073, 0.5573, 0.6495], ["Cs", "3a", 0.4371, 0.2155, 0.6407], ["Hg", "3a", 0.1098, 0.5563, 0.1511], ["Hg", "3a", 0.1119, 0.8885, 0.8198], ["Hg", "3a", 0.4463, 0.222, 0.1513], ["Cl", "3a", 0.1019, 0.0446, 0.6923], ["Cl", "3a", 0.1073, 0.3872, 0.318], ["Cl", "3a", 0.1229, 0.7586, 0.9961], ["Cl", "3a", 0.2657, 0.5729, 0.9962], ["Cl", "3a", 0.2842, 0.223, 0.3315], ["Cl", "3a", 0.2976, 0.0809, 0.9913], ["Cl", "3a", 0.4187, 0.3967, 0.9769], ["Cl", "3a", 0.469, 0.0613, 0.3054], ["Cl", "3a", 0.6127, 0.3863, 0.266]], "relaxed_in": "r²SCAN+rVV10", "starting_structure": "a calculated one from the Materials Project"}, "ground_state": {"method": "r²SCAN+rVV10", "program": "dft", "energy_above_hull_meV_per_atom": 0, "band_gap_eV": 1.5, "band_gap_with_spin_orbit_eV": 1.47, "magnetic_order": "none"}, "notes_on_the_results": {"notes": ["At their nearest, the two edges' k-points lie 0.28 Å⁻¹ apart."]}, "run_times": {"this_property": ["HSE06 single point with band energies, 2 runs (45 atoms, 3 k-points): 55 s (bands at 2 k-points) and 2.9 min (bands at 6 k-points) on 32 vCPUs (AMD EPYC).", "HSE06+SOC single point with band energies (45 atoms, 3 k-points, bands at 2 k-points): 13 min on 32 vCPUs (AMD EPYC).", "Together these used 9.1 vCPU-hours."]}}